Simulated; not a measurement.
{"film": "amorphous InGaZnO₄ (cooled at 270 K/ps)", "defect": "an oxygen vacancy", "method": "Plane-wave PAW DFT in VASP 6.6.1, with the potentials In_d, Ga_d_GW, Zn, O and H, at 450 eV, in a periodic amorphous cell of about 72 metal atoms, made self-consistent at the one k-point (¼, ¼, ¼). Each run begins with a rough one in PBEsol, which in a charged cell gives a BRMIX warning, as it starts from neutral atoms. Every run is a single point at a structure that r²SCAN relaxed in our DFT code, in a cell that a learned potential had quenched. A defect's structure is a minimum from a search about one site. It needn't be the lowest there, nor its charge the stable one. The cell has one defect for about 100 O, and a uniform background cancels any charge. Its O are matched to the perfect film's by the least movement, which also names any vacant site, and a distance from the defect is from the nearest of that site and its H. The O K edge is the absorption of X-rays by one O's 1s electron, in the dipole approximation, as the mean of three polarisations. The cell is made self-consistent, without spin, with a whole 1s electron or half of one taken from that O and from the cell, in the meta-GGA r²SCAN or LAK. With that density held, the empty levels are found at four special k-points. A line's energy is its level, plus the cost in total energy of the whole hole in the same functional, plus one constant for each method, which puts crystalline ZnO's highest peak at 537.6 eV, the median of seven published spectra, which span 1.1 eV. Lines are Gaussians, 1 eV wide at half height, and there are no vibrations or excitations of a second electron. Everything is for 528 to 548 eV. The edge is where the cross-section first reaches 0.25 Mb, the mean energy is weighted by it, and a peak is a maximum that stands out by 3% of the highest. An initial-state shift is the depth of r²SCAN's 1s level with no hole, less the mean in the perfect cell. For that, the levels of the half of the atoms that lie furthest from the defect are aligned with the perfect cell's. The O is the hydroxyl's, or at a vacancy the one within 4 Å whose level the vacancy changes most, up or down. It's compared with the O at the same site of the perfect film. A film's spectrum would be the mean over all its O. The initial-state shifts aren't corrected for the charged defect's periodic images or background. In, Ga and Zn count as bonded to O within 2.65, 2.35 and 2.5 Å, and to H within 2.45, 2.2 and 2.25, and H to O within 1.3.", "film's_making": "The film is modelled by 8 cubic, periodic and stoichiometric cells of 168 atoms, with no surface and no hydrogen of their own. A learned potential cooled each from a melt, at 270 K/ps from 1,900 to 700 K, at no pressure. r²SCAN relaxed the cells to zero pressure, though a cube keeps a shear stress of about 1 GPa, and aged them: it put a vacancy (neutral, and +2) or a proton at each O, or a hydride beside each metal atom, relaxed, undid that and relaxed again, and kept any form that was over 0.04 eV lower with no O–O or metal–metal bond. A wider search can still find lower ones. A sputtered or ALD film isn't made so, and its structure may differ.", "known_errors": "At three sites in r²SCAN with a whole hole, a 3×3×3 mesh in place of the four k-points changed the cross-section by 1% on average, and moved the edge and peaks by at most 0.1 eV, though a faint peak can come or go. No larger cell was tried, and no second code has repeated a spectrum.", "lab_check": "Six measured peaks of crystalline β-Ga₂O₃, In₂O₃ and Mg(OH)₂ were compared with our nearest ones. On the scale that we had fixed beforehand, from the highest peaks of ZnO and MgO, r²SCAN's with a whole hole were 1.0 eV off on average, or 30% of the peaks' spacing, which misses our bar of 15%. That matched different peaks of MgO, so after seeing the spectra we set the scale here on ZnO alone. On it the miss is 0.5 eV (15%) with a whole hole in either functional, which is no fresh test. Half a hole does as well on the oxides, but gives no separate first peak in the hydroxide. The heights weren't checked, and we found no measured spectrum of a film like these or of a defect.", "series": "O K edges: oxygen vacancies in amorphous InGaZnO₄ (cooled at 270 K/ps)", "cell": {"name": "cell 7, site 73", "atoms_with_no_defect": "In24 Ga24 Zn24 O96", "side_Å": 12.9, "film's_density_g/cm³": 5.75}, "charge": "+2", "metals_about_the_vacant_site_in_the_perfect_film": "GaZn2", "atoms_within_4_Å_of_the_defect_or_described_below,_by_their_numbers_in_this_cell,_xyz_in_Å": "the vacant site: 0.00 0.00 0.00; Ga 29: -0.47 -0.97 -1.69; O 129: -1.69 0.36 -1.04; O 107: 0.56 -2.20 -0.78; O 132: 0.25 2.54 -1.23; O 119: -0.80 0.91 2.58; Ga 25: -1.55 2.30 -1.15; Zn 58: 0.89 -2.67 1.11; Zn 66: 1.61 2.57 0.18; Ga 39: -2.89 -0.93 -0.43; O 105: -2.46 -1.44 1.30; Zn 49: -1.15 -0.99 2.90; O 138: 2.61 -1.66 1.14; O 115: 3.05 1.28 0.12; O 111: 0.05 -0.41 -3.30; O 75: -1.99 -2.16 -1.66; O 118: 0.54 -1.81 2.82; O 157: -2.11 2.82 0.52; Ga 26: -2.25 1.91 2.12; Ga 46: 3.24 0.78 -1.59; Ga 31: 0.70 1.75 3.22; Ga 30: 2.27 -2.59 -1.47; O 78: 2.93 -0.99 -2.18; O 73: 1.21 3.05 2.01; Ga 47: 2.49 -1.00 2.88", "about_this_form": ["A wider search in r²SCAN has since found a lower form at this site and charge.", "The film doesn't go back once this defect is undone, so its changes include a lasting rearrangement."], "O": "atom 111", "is": "the most changed O within 4 Å", "neighbours_(and_how_many_O_each_metal_has)": "Ga at 1.78 Å (4 O), Zn at 1.89 Å (4 O), Zn at 1.96 Å (6 O)", "from_the_defect_Å": 3.32, "in_the_perfect_film": "Ga at 1.79 Å (4 O), Zn at 1.95 Å (5 O), Zn at 1.96 Å (4 O)", "moved_from_there_Å": 0.27, "initial-state_shift_in_r²SCAN_eV": 0.27, "of_which_the_change_from_the_perfect_film_eV": 0.45, "absorption_in_the_perfect_film": {"cross-section_in_Mb_at_every_0.5_eV_from_528_eV": {"r²SCAN, whole hole": "0.00 0.00 0.00 0.00 0.00 0.01 0.04 0.11 0.26 0.46 0.63 0.72 0.79 0.90 0.99 1.02 1.03 1.02 0.91 0.73 0.62 0.61 0.64 0.60 0.48 0.44 0.46 0.43 0.38 0.35 0.33 0.31 0.31 0.31 0.29 0.29 0.31 0.33 0.35 0.38 0.41", "r²SCAN, half a hole": "0.00 0.00 0.00 0.00 0.01 0.02 0.06 0.11 0.22 0.37 0.49 0.61 0.74 0.87 0.96 1.01 1.13 1.27 1.16 0.96 0.86 0.86 0.84 0.71 0.62 0.63 0.63 0.56 0.50 0.46 0.41 0.41 0.39 0.35 0.33 0.33 0.35 0.36 0.39 0.42 0.45", "LAK, whole hole": "0.00 0.00 0.00 0.00 0.00 0.01 0.05 0.13 0.27 0.47 0.63 0.71 0.78 0.90 0.97 0.99 1.01 1.00 0.88 0.70 0.59 0.58 0.62 0.59 0.47 0.42 0.43 0.40 0.36 0.34 0.32 0.31 0.31 0.30 0.28 0.28 0.30 0.32 0.34 0.37 0.41"}, "peaks_in_eV_(and_Mb)": {"r²SCAN, whole hole": "536.2 (1.03), 539.0 (0.65)", "r²SCAN, half a hole": "536.5 (1.27)", "LAK, whole hole": "536.2 (1.02), 539.1 (0.63)"}, "edge_eV": {"r²SCAN, whole hole": 531.98, "r²SCAN, half a hole": 532.09, "LAK, whole hole": 531.94}, "mean_energy_eV": {"r²SCAN, whole hole": 538.4, "r²SCAN, half a hole": 538.75, "LAK, whole hole": 538.36}}, "absorption_with_the_defect": {"cross-section_in_Mb_at_every_0.5_eV_from_528_eV": {"r²SCAN, whole hole": "0.00 0.00 0.00 0.00 0.00 0.01 0.04 0.13 0.28 0.44 0.60 0.77 0.77 0.64 0.73 0.90 1.03 1.10 1.10 0.99 0.74 0.57 0.52 0.50 0.49 0.50 0.52 0.49 0.47 0.46 0.38 0.31 0.30 0.32 0.34 0.36 0.37 0.36 0.34 0.32 0.32", "r²SCAN, half a hole": "0.00 0.00 0.00 0.00 0.00 0.01 0.05 0.12 0.25 0.40 0.51 0.66 0.74 0.65 0.66 0.80 0.98 1.21 1.37 1.26 1.02 0.83 0.69 0.63 0.62 0.65 0.66 0.66 0.66 0.59 0.47 0.41 0.40 0.40 0.41 0.42 0.42 0.40 0.38 0.37 0.36", "LAK, whole hole": "0.00 0.00 0.00 0.00 0.00 0.01 0.07 0.17 0.30 0.45 0.63 0.75 0.67 0.61 0.76 0.92 1.04 1.07 1.05 0.93 0.68 0.55 0.52 0.51 0.50 0.50 0.49 0.45 0.43 0.43 0.36 0.30 0.29 0.31 0.33 0.35 0.36 0.35 0.34 0.32 0.31"}, "peaks_in_eV_(and_Mb)": {"r²SCAN, whole hole": "533.7 (0.80), 536.7 (1.11), 545.9 (0.37)", "r²SCAN, half a hole": "533.9 (0.74), 537.1 (1.37), 541.9 (0.67)", "LAK, whole hole": "533.5 (0.75), 536.4 (1.07), 545.9 (0.36)"}, "edge_eV": {"r²SCAN, whole hole": 531.92, "r²SCAN, half a hole": 531.99, "LAK, whole hole": 531.83}, "mean_energy_eV": {"r²SCAN, whole hole": 538.58, "r²SCAN, half a hole": 538.97, "LAK, whole hole": 538.51}}, "change_from_the_perfect_film_eV": {"edge": {"r²SCAN, whole hole": -0.06, "r²SCAN, half a hole": -0.1, "LAK, whole hole": -0.1}, "mean energy": {"r²SCAN, whole hole": 0.18, "r²SCAN, half a hole": 0.22, "LAK, whole hole": 0.15}}, "run_times": ["r²SCAN ground state, with core levels and field gradients, in VASP, 2 runs (167 to 168 atoms): 680 to 818 s each on 16 vCPUs (AMD EPYC).", "r²SCAN single point with a core hole, and its absorption at that density, in VASP, 2 runs (167 to 168 atoms): 1,738 to 2,789 s each on 16 vCPUs (AMD EPYC, Intel Xeon).", "r²SCAN single point with half a core hole, and its absorption at that density, in VASP, 2 runs (167 to 168 atoms): 1,775 to 2,181 s each on 16 vCPUs (AMD EPYC).", "LAK single point with a core hole, and its absorption at that density, in VASP, 2 runs (167 to 168 atoms): 2,415 to 2,751 s each on 16 vCPUs (Intel Xeon).", "LAK ground state, with core levels and field gradients, in VASP, 2 runs (167 to 168 atoms): 858 to 944 s each on 16 vCPUs (AMD EPYC)."]}